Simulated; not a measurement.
{"formula": "Pb3Mg3(TeO6)(PO4)2", "space_group": "P321", "property": "Seebeck coefficient against doping and temperature", "of": {"carriers": "holes"}, "method": {"name": "Boltzmann equation at a constant relaxation time, on HSE06's bands with spin–orbit coupling, as our own script fitted them to its levels and r²SCAN's", "program": "The DFT code and BoltzTraP2 26.3.1", "known_error": "In our only tests with gaps over 1 eV in r²SCAN, on three oxides and TiCoSb, whose gaps reach 2.2 eV, it fell short of all 14 measured coefficients, typically by a third."}, "notes": ["BoltzTraP2 interpolated the bands from 62 k-points that symmetry leaves distinct, and misses further points near the edges by about 4 meV.", "Each mass is that of one parabolic band with as many holes and the same conductivity or Seebeck coefficient.", "The values without an axis are for grains of all orientations side by side.", "While one sign of carrier conducts, the coefficient depends on how the relaxation time changes with energy, and not on its length. The second set of values has scattering in proportion to the density of states, which in doped crystals missed measurements by more, nearly always falling short, and sometimes had the wrong sign.", "The highest power factor is sought among the dopings of 10¹⁷ to 10²¹ per cm³ that give the coefficient the carriers' own sign, and leave the Fermi level within 0.5 eV of the gap.", "Doping only moves the Fermi level in the static crystal's bands, which is crude at 10²¹ per cm³. Phonon drag and polarons are left out, and whether the crystal can be so doped or so heated isn't calculated.", "The remaining notes are on the crystal's structure and ground state.", "The gap in r²SCAN is typically 20 to 30% too narrow, by our tests.", "With spin–orbit coupling a gap in r²SCAN is usually too narrow, so it needn't be nearer the real one than the gap without."], "values": {"net_doping_per_cm3": [1e+18, 1e+19, 1e+20, 1e+21], "seebeck_coefficient_microvolt_per_K": {"300 K": [619, 422, 236, 91], "600 K": [720, 522, 326, 140], "900 K": [767, 569, 371, 178]}, "seebeck_coefficient_with_scattering_by_density_of_states_microvolt_per_K": {"300 K": [521, 325, 143, 32], "600 K": [640, 442, 248, 76], "900 K": [708, 510, 314, 129]}, "seebeck_coefficient_by_axis_microvolt_per_K": {"a": {"300 K": [624, 427, 241, 86], "600 K": [718, 520, 323, 134], "900 K": [765, 567, 369, 175]}, "c": {"300 K": [602, 405, 223, 107], "600 K": [728, 530, 335, 157], "900 K": [774, 576, 378, 184]}}, "conductivity_over_relaxation_time_1e18_per_ohm_m_s": {"300 K": [0.011, 0.11, 1.1, 8.0], "600 K": [0.0071, 0.071, 0.69, 5.6], "900 K": [0.0047, 0.047, 0.46, 3.9]}, "conductivity_over_relaxation_time_by_axis_1e18_per_ohm_m_s": {"a": {"300 K": [0.013, 0.13, 1.2, 9.2], "600 K": [0.008, 0.08, 0.78, 6.2], "900 K": [0.0052, 0.052, 0.51, 4.3]}, "c": {"300 K": [0.0089, 0.088, 0.79, 5.5], "600 K": [0.0054, 0.054, 0.52, 4.3], "900 K": [0.0037, 0.037, 0.36, 3.2]}}, "fermi_level_below_the_valence_band_top_eV": {"300 K": [-0.12, -0.06, 0.01, 0.1], "600 K": [-0.31, -0.19, -0.07, 0.07], "900 K": [-0.54, -0.36, -0.18, 0.01]}, "conductivity_mass_in_electron_masses": {"300 K": [2.5, 2.5, 2.6, 3.5], "600 K": [3.9, 4.0, 4.1, 5.1], "900 K": [6.0, 6.0, 6.1, 7.1]}, "seebeck_mass_in_electron_masses": {"300 K": [2.6, 2.7, 2.8, 3.2], "600 K": [2.9, 2.9, 2.9, 2.8], "900 K": [2.8, 2.8, 2.8, 2.6]}, "highest_power_factor_over_relaxation_time_1e10_W_per_m_K2_s": {"300 K": 7.8, "600 K": 12, "900 K": 13}, "doping_at_that_power_factor_per_cm3": {"300 K": 4e+20, "600 K": 6e+20, "900 K": 8e+20}, "seebeck_coefficient_at_that_power_factor_microvolt_per_K": {"300 K": 138, "600 K": 182, "900 K": 193}, "gap_of_these_bands_eV": 4.48}, "structure": {"cell": {"a": 8.426, "c": 5.217}, "sites": [["Pb", "3e", 0.4026, 0, 0], ["Mg", "3f", 0.7493, 0, 0.5], ["P", "2d", "1/3", "2/3", 0.5472], ["Te", "1a", 0, 0, 0], ["O", "2d", "1/3", "2/3", 0.2542], ["O", "6g", 0.0878, 0.213, 0.2147], ["O", "6g", 0.1954, 0.7199, 0.6576]], "relaxed_in": "r²SCAN", "starting_structure": "a measured one from the Crystallography Open Database"}, "ground_state": {"method": "r²SCAN", "program": "dft", "energy_above_hull_meV_per_atom": 0, "magnetic_order": "none"}, "notes_on_the_results": {"notes": ["The bands are r²SCAN's, corrected by a fit to HSE06's own levels at 36 k-points. Near the edges the fit misses a point that is left out of it by about 4 meV, on average.", "The bands have a gap of 4.48 eV, against a gap of 3.65 eV in r²SCAN with spin–orbit coupling.", "Within 0.3 eV of their top, the valence bands have maxima at a point near k = (0, 0, 0.13) (2 valleys, in one spin–orbit branch), at a point near k = (0, 0, 0.15) (2 valleys, in one spin–orbit branch, 0.04 eV lower) and at Γ (one valley, 0.09 eV lower). Here k is in the reciprocal axes of the conventional cell. Valleys with a barrier of under 15 meV between them count as one. Where the coupling parts the spins, a valley that is named for a point may lie beside it."]}, "run_times": {"this_property": ["r²SCAN+SOC single point with band energies, 4 runs (23 atoms, 36 k-points): from 23 s (bands at 6 k-points) to 81 s (bands at 68 k-points) on 16 vCPUs (Intel Xeon), summing to 3.5 min.", "Gaussian-process model of a hybrid's correction to the bands, 3 runs: 1 to 2 s each on 4 vCPUs (AMD EPYC), summing to 4 s.", "HSE06+SOC single point with band energies, 4 runs (23 atoms, 16 k-points, light settings): from 3.9 min to 6.0 min (both of those: bands at 6 k-points) on 32 vCPUs (Intel Xeon), summing to 21 min.", "BoltzTraP2, band interpolation and Boltzmann transport (23 atoms, 28 bands, 62 irreducible k-points): 8 s on 4 vCPUs (AMD EPYC).", "BoltzTraP2, band interpolation and search for valleys (23 atoms, 28 bands, 62 irreducible k-points): 3 s on 4 vCPUs (AMD EPYC).", "Together these used 12 vCPU-hours."]}}